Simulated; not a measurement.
{"formula": "Ba2Sm2Fe4O11", "space_group": "Cmmm", "property": "relaxed structure and formation energy", "method": {"name": "r²SCAN+U (U = 2.5 eV on Fe)", "program": "our DFT code", "known_error": "On oxides and halides with a U in our tests, it missed measured formation enthalpies by 0.03 eV per atom and volumes by 1% on average. Its competing phases and elements may have used any of our builds. Put on one zero, their energies agreed within 0.13 meV per atom in nine of ten, but about one magnetic run in fifty ended in another state."}, "notes": ["The hull is built from a list of measured and predicted phases of these elements, in the same method. Most of those were relaxed by a learned potential and then loosely by DFT, which in a few left the potential's cell as it was.", "The energies of the metals with a U, and of O₂, F₂ and Cl₂, each have a shift that is fitted to measured formation enthalpies.", "A label such as Fe1 counts that element's sites, in the structure's order.", "The formation energy is relative to bcc Ba, rhombohedral Sm, Fe's fitted energy and O₂'s fitted energy.", "The relaxed crystal is itself among the listed phases, one from the Materials Project.", "Sm is calculated as trivalent, with its 4f electrons held in the core, so their moment and levels are left out. Its PAW file is pslibrary's, regenerated with an added f projector that was set by agreement with VASP.", "Holding 4f in the core leaves false steps in formation energy from one lanthanide to the next. In our tests against measurement, and relative to La₂O₃, the sesquioxides in plain r²SCAN are bound too weakly by 0.4 eV for each Pr, 0.25 for Nd and 0.1 for Sm, and too strongly by up to 0.1 for Tb to Er and 0.2 for Tm. Gd's and Lu's, with 4f in the valence, are 0.15 and 0.2 too weak on that scale. The steps are smaller in alloys. The energy above the hull mostly cancels these steps. A frozen 4f shell overstates the lanthanides' contraction. In our r²SCAN tests against measured cells, insulators' volumes were typically 2% too large with Pr or Nd and 1 to 2% too small with Dy to Tm, against 0.5% too large with Y, La or Lu. Sm's empty 4f level may really lie below the conduction band, and narrow the gap.", "Its gap is called direct or indirect in the zone of the magnetic cell, which is twice as large as the crystal's primitive cell and folds its bands.", "In our tests on oxides, the gap in r²SCAN with a U missed measured ones by 0.5 eV on average, and was about as often too wide as too narrow.", "r²SCAN+U can choose the wrong magnetic order, or give one to a crystal that really has none."], "structure": {"cell": {"a": 7.964, "b": 15.509, "c": 3.887}, "sites": [["Ba", "4e", 0.25, 0.25, 0], ["Sm", "4g", 0.2711, 0, 0], ["Fe", "4j", 0, 0.1235, 0.5], ["Fe", "4j", 0, 0.3765, 0.5], ["O", "2c", 0.5, 0, 0.5], ["O", "4i", 0, 0.0905, 0], ["O", "4i", 0, 0.3831, 0], ["O", "4j", 0, 0.2469, 0.5], ["O", "8q", 0.2413, 0.1037, 0.5]], "relaxed_in": "r²SCAN+U (U = 2.5 eV on Fe)", "before_relaxation": {"source": "a measured one from the Crystallography Open Database", "space_group": "Pmna", "cell": {"a": 15.477, "b": 3.896, "c": 7.968}, "sites": [["Ba", "4g", 0.25, 0.499, 0.25], ["Sm", "4h", 0, 0.499, 0.7651], ["Fe", "4e", 0.1229, 0, 0], ["Fe", "4e", 0.3751, 0, 0], ["O", "2a", 0, 0, 0], ["O", "4e", 0.253, 0, 0], ["O", "4f", 0.126, 0.5, 0], ["O", "4f", 0.4091, 0.5, 0], ["O", "8i", 0.1023, 0.044, 0.7383]]}}, "values": {"formation_energy_eV_per_atom": -2.611, "energy_above_hull_meV_per_atom": 19, "band_gap_eV": 2.34, "gap_is_direct": false, "least_direct_gap_eV": 2.58, "density_g_per_cm3": 6.74, "volume_Å3_per_atom": 12.63, "magnetic_order_without_4f_moments": "antiferromagnetic", "kind_of_order_is_decided_in_this_method": true, "net_moment_without_4f_moments_μB_per_formula_unit": 0.0, "dimensions_of_bonding": 3, "is_polar": false, "nearest_neighbours_Å": {"Fe–O": 1.91, "Sm–O": 2.53, "Ba–O": 2.78}, "neighbours": {"Ba": "12 O at 2.78 to 3.17 Å [BaO₁₂ cuboctahedron]", "Sm": "10 O at 2.53 to 2.66 Å", "Fe1": "5 O (1 at 1.91, 2 at 1.95 and 2 at 2.01 Å) [FeO₅ square pyramid]", "Fe2": "6 O at 1.92 to 2.08 Å [FeO₆ octahedron, angles 81 to 99°]", "O1": "2 Fe at 1.92 Å (180° apart) and 4 Sm at 2.66 Å", "O2, O3 and O5": "2 Fe at 1.95 to 2.08 Å (151 to 174° apart), 2 Sm at 2.53 to 2.58 Å and 2 Ba at 2.87 to 3.17 Å", "O4": "2 Fe at 1.91 and 2.01 Å (180° apart) and 4 Ba at 2.78 Å"}, "shortest_distances_of_other_pairs_Å": {"Sm–Fe": 3.28, "Ba–Fe": 3.4, "Sm–Sm": 3.65, "Fe–Fe": 3.83, "Ba–Sm": 3.88, "Ba–Ba": 3.89}, "lowest_mixture_of_other_formulas": [{"formula": "Ba2SmFe3O8", "space_group": "P4/mmm", "share_of_atoms": 0.737, "formation_energy_eV_per_atom": -2.554, "structure_is_by_analogy": true}, {"formula": "SmFeO3", "space_group": "Pnma", "share_of_atoms": 0.263, "formation_energy_eV_per_atom": -2.844, "structure_is_from": "the Materials Project"}], "energy_above_that_mixture_meV_per_atom": 19}, "measured": ["Measured at an unlisted temperature, in space group Pmna: a = 15.477 Å, b = 3.896 Å and c = 7.968 Å (Journal of Materials Chemistry 9, 789, 1998; COD 7221097). The relaxed volume is 0.1% smaller. The relaxed crystal is more symmetric than the measured one: its cell's shape differs by strains of up to 0.2%, and its atoms are displaced by up to 0.17 Å. The measured crystal has twice as many atoms in its primitive cell.", "Measured on Ba2Sm2Fe4O11 (Pmna): volume 12.64 Å³/atom (diffraction)."], "notes_on_the_results": {"notes": ["DFT reaches this structure both by itself and after a learned potential has taken the relaxation's first steps. No distortion of lower symmetry was looked for, except any that an order of spins or orbitals brings, so the crystal may be unstable against one.", "The crystal's relaxation began in space group Pmna with 38 atoms in the primitive cell, and ended within 0.03 Å of the higher symmetry of space group Cmmm.", "Through its 12 O, Ba shares faces with 4 Ba, 2 Sm and 8 Fe, and corners with 4 Ba and 8 Sm. Through its 10 O, Sm shares faces with 2 Ba, 3 Sm and 4 Fe, edges with 1 Sm and 4 Fe, and corners with 8 Ba and 2 Sm. Through its 5 O, Fe1 shares faces with 4 Ba, edges with 4 Sm, and corners with 5 Fe (Fe–O–Fe 151 to 180°). Through its 6 O, Fe2 shares faces with 4 Ba and 4 Sm, and corners with 6 Fe (Fe–O–Fe 162 to 180°).", "No other structure of this formula was found to lie lower.", "Occupations of the d shells' natural orbitals, out of 1 for each spin, with U = 2.5 eV on Fe: Fe2, majority 1.00 × 3, 0.99, 0.98 and minority 0.30, 0.27, 0.11, 0.10 × 2; Fe1, majority 1.00 × 3, 0.98 × 2 and minority 0.30, 0.23, 0.15, 0.13, 0.10."]}, "run_times": {"relaxation_and_ground_state": ["The learned potential PET-OMat, first guess at the structure, which DFT may not use (38 atoms): 13 s on 4 vCPUs (AMD EPYC).", "Our DFT code, r²SCAN+U single point, 3 runs (38 atoms, spin-polarised): from 43 s (16 k-points) to 58 s (20 k-points) on 4 vCPUs (AMD EPYC), summing to 2.5 min.", "Our DFT code, r²SCAN+U single point, 64 runs (spin-polarised): from 17 s (38 atoms, 36 k-points, light settings) to 78 s (76 atoms, 48 k-points) on 16 vCPUs, summing to 34 min.", "Our DFT code, r²SCAN+U relaxation, 3 runs (spin-polarised): from 34 s (38 atoms, 20 k-points, 5 steps) to 75 s (76 atoms, 8 k-points, 7 steps) on 16 vCPUs (AMD EPYC), summing to 2.7 min.", "Our DFT code, r²SCAN+U single point (38 atoms, 36 k-points, light settings): 55 s on 4 vCPUs (AMD EPYC).", "Our DFT code, r²SCAN+U single point with band energies, 3 runs (38 atoms, 75 k-points, spin-polarised): from 35 s (bands at 15 k-points) to 54 s (bands at 32 k-points) on 16 vCPUs (AMD EPYC), summing to 2.4 min.", "Together these used 11 vCPU-hours."]}}